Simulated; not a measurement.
{"formula": "CaCuCo2F8", "space_group": "Cmmm", "property": "lattice thermal conductivity", "of": {"temperature_K": 300}, "method": {"name": "harmonic phonons by finite displacements in r²SCAN+U", "program": "Our DFT code for the forces and phonopy 4.13 for the interpolation, with our own scripts for the force constants and sums", "known_error": "In our tests of r²SCAN, 11 of 136 crystals with a measured structure had an imaginary mode, and in 7 crystals whose lowest mode was at 20i to 73i cm⁻¹, VASP's lay within 9 cm⁻¹ of it."}, "notes": ["Wavevectors q are in the reciprocal axes of the conventional cell.", "The remaining notes are on the crystal's structure and ground state.", "r²SCAN+U can choose the wrong magnetic order, or give one to a crystal that really has none."], "caution": "Some of these results are doubtful; see the notes after them.", "values": {"conductivity_W_per_m_K": null}, "structure": {"cell": {"a": 6.746, "b": 7.016, "c": 6.429}, "sites": [["Ca", "2a", 0, 0, 0], ["Cu", "2d", 0, 0, 0.5], ["Co", "4l", 0, 0.5, 0.2607], ["F", "4i", 0, 0.3211, 0], ["F", "4j", 0, 0.3132, 0.5], ["F", "8o", 0.1975, 0, 0.2778]], "relaxed_in": "r²SCAN+U (U = 2.3 eV on Co)", "starting_structure": "a calculated one from the Alexandria database"}, "ground_state": {"method": "r²SCAN+U", "program": "our DFT code", "energy_above_hull_meV_per_atom": 60, "magnetic_order": "antiferromagnetic"}, "notes_on_the_results": {"notes": ["Those differ slightly, which adds to the error of any difference between the runs, and can by itself fail a check.", "No conductivity was calculated, since the Boltzmann equation needs every phonon to be real.", "There are imaginary modes at 6 of the 6 wavevectors that were calculated. The lowest calculated mode is 288i cm⁻¹ at q = (1/2, 1/2, 0). It has 90% of its kinetic energy on F, and moves the atoms mostly along a. F moves furthest. So the crystal, as calculated, would distort at 0 K. But the noise in the force constants is put at 0.64 eV/Å², far above the usual. With a Hubbard U that can mean that the slightest shifts rearrange the electrons, so that the forces aren't proportional to them. The size of that frequency then means little.", "With a Hubbard U, so large an imaginary mode, beside unusually noisy force constants, may mean that the electrons' calculated state is itself unstable, or nearly so, to an order of charges or orbitals that its cell or symmetry leaves out. It then doesn't show that the real crystal distorts. So none of its frequencies counts as a value.", "The remaining notes are on the crystal's structure and ground state.", "The crystal has moments on Cu, which has no U, and in our tests on such compounds the gap in r²SCAN+U was typically a third of HSE06's."]}, "run_times": {"this_property": ["Our DFT code, r²SCAN+U single point, 52 runs (spin-polarised): from 22 s (24 atoms, 128 k-points) to 19 min (48 atoms, 64 k-points) on 16 vCPUs (AMD EPYC), summing to 5.4 h.", "Our DFT code, r²SCAN+U single point, with its SCF unconverged, 10 runs (48 atoms, 64 k-points, spin-polarised): 20 to 45 min each on 16 vCPUs (AMD EPYC), summing to 5.5 h.", "Our DFT code, r²SCAN+U single point, 5 runs (48 atoms, 64 k-points, spin-polarised): 25 to 42 min each on 32 vCPUs (AMD EPYC), summing to 2.9 h.", "Our DFT code, PBEsol+U single point, 4 runs (24 atoms, spin-polarised): from 11 s (16 k-points, light settings) to 18 s (32 k-points) on 4 vCPUs (AMD EPYC), summing to 57 s.", "Our DFT code, PBEsol+U single point (24 atoms, 128 k-points, spin-polarised): 14 s on 16 vCPUs (AMD EPYC).", "Our DFT code, PBEsol+U search for the lowest filling of the orbitals, 2 runs (24 atoms, spin-polarised, light settings): 10 s (16 k-points) and 1.9 min (12 k-points) on 4 vCPUs (AMD EPYC).", "Our DFT code, PBEsol+U relaxation (24 atoms, 32 k-points, spin-polarised, 5 steps): 11 s on 16 vCPUs (AMD EPYC).", "Our DFT code, PBEsol+U single point with band energies, 2 runs (24 atoms, 128 k-points, spin-polarised): 19 s (bands at 14 k-points) and 23 s (bands at 57 k-points) on 16 vCPUs (AMD EPYC).", "Our DFT code, PBEsol+U DFPT permittivity and Born charges with their ground state (24 atoms, 72 k-points, further k-points of its own for the field's response, spin-polarised): 2.7 min on 16 vCPUs (AMD EPYC).", "phonopy, phonon spectrum and thermal properties from given force constants (12 atoms): 4 s on 4 vCPUs (AMD EPYC).", "phonopy, phonon density of states from given force constants (12 atoms): 2 s on 4 vCPUs (AMD EPYC).", "Together these used 267 vCPU-hours."]}}